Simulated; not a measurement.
{"formula": "Ca6CuAg5", "space_group": "Cmmm", "property": "relaxed structure and formation energy", "method": {"name": "r²SCAN", "program": "dft", "known_error": "On alloys and other crystals with few anions or none in our tests, it missed measured formation enthalpies by 0.05 eV per atom and volumes by 1.5% on average. Its competing phases and elements may have used any of our builds. Put on one zero, their energies agreed within 0.13 meV per atom in nine of ten, but about one magnetic run in fifty ended in another state."}, "notes": ["A learned potential took the relaxation's first steps, and DFT finished it. No distortion of lower symmetry was looked for, except any that an order of spins or orbitals brings, so the crystal may be unstable against one.", "The hull is built from a list of measured and predicted phases of these elements, in the same method. Most of those were relaxed by a learned potential and then loosely by DFT, which in a few left the potential's cell as it was.", "In our tests the cohesive energies of 22 transition metals missed by 0.4 eV per atom on average, and a compound carries its elements' errors in proportion.", "The states at the Fermi level are averaged over about 0.1 eV.", "A label such as Ca1 counts that element's sites, in the structure's order.", "The formation energy is relative to fcc Ca, fcc Cu and fcc Ag.", "Our list of phases has no other structure of this formula, so none was compared."], "structure": {"cell": {"a": 5.176, "b": 15.522, "c": 7.334}, "sites": [["Ca", "4k", 0, 0, 0.2441], ["Ca", "8n", 0, 0.336, 0.2469], ["Cu", "2b", 0.5, 0, 0], ["Ag", "2c", 0.5, 0, 0.5], ["Ag", "4i", 0, 0.1688, 0], ["Ag", "4j", 0, 0.1681, 0.5]], "relaxed_in": "r²SCAN", "before_relaxation": {"source": "a calculated one from the Alexandria database", "space_group": "P2/m", "cell": {"a": 5.214, "b": 7.478, "c": 8.204, "beta": 108.01}, "sites": [["Ca", "2i", 0, 0.2443, 0], ["Ca", "4o", 0.3355, 0.2471, 0.6716], ["Cu", "1d", 0.5, 0, 0], ["Ag", "1e", 0.5, 0.5, 0], ["Ag", "2m", 0.1693, 0, 0.3373], ["Ag", "2n", 0.1684, 0.5, 0.3354]]}}, "values": {"formation_energy_eV_per_atom": -0.225, "energy_above_hull_meV_per_atom": 50, "cohesive_energy_eV_per_atom": 2.79, "band_gap_eV": 0.0, "states_at_fermi_level_per_eV_per_atom": 0.82, "unenhanced_sommerfeld_coefficient_mJ_per_K2_per_mol_of_atoms": 1.92, "density_g_per_cm3": 4.75, "volume_Å3_per_atom": 24.55, "magnetic_order": "none", "dimensions_of_bonding": 3, "is_polar": false, "nearest_neighbours_Å": {"Ca–Cu": 3.12, "Ca–Ag": 3.15}, "neighbours": {"Ca1": "2 Cu at 3.15 Å, 6 Ag (2 at 3.17, 2 at 3.20 and 2 at 3.21 Å) and 6 Ca (1 at 3.58, 4 at 3.63 and 1 at 3.75 Å)", "Ca2": "1 Cu at 3.12 Å, 7 Ag at 3.15 to 3.20 Å and 6 Ca at 3.62 to 3.72 Å", "Cu": "8 Ca (4 at 3.12 and 4 at 3.15 Å) and 6 Ag (2 at 3.67 and 4 at 3.68 Å)", "Ag1": "8 Ca (4 at 3.15 and 4 at 3.20 Å), 2 Cu at 3.67 Å and 4 Ag at 3.67 Å", "Ag2": "8 Ca (4 at 3.16 and 4 at 3.17 Å), 4 Ag (2 at 3.61 and 2 at 3.67 Å) and 2 Cu at 3.68 Å", "Ag3": "8 Ca (4 at 3.19, 2 at 3.20 and 2 at 3.21 Å) and 6 Ag (2 at 3.63 and 4 at 3.67 Å)"}, "lowest_mixture_of_other_formulas": [{"formula": "CaAg", "space_group": "Pnma", "share_of_atoms": 0.633, "formation_energy_eV_per_atom": -0.308, "structure_is_by_analogy": true}, {"formula": "Ca5Ag3", "space_group": "I4/mcm", "share_of_atoms": 0.267, "formation_energy_eV_per_atom": -0.257, "structure_is_from": "the Materials Project"}, {"formula": "CaCu5", "space_group": "P6/mmm", "share_of_atoms": 0.1, "formation_energy_eV_per_atom": -0.115, "structure_is_from": "the Materials Project"}], "energy_above_that_mixture_meV_per_atom": 50}, "notes_on_the_results": {"notes": ["The crystal's relaxation began in space group P2/m with 12 atoms in the primitive cell, and ended within 0.03 Å of the higher symmetry of space group Cmmm.", "The CaAg in the mixture lies 2 meV per atom below a measured form, which is in space group Cmcm (COD 1509163).", "No lower state came from starting with parallel or opposed spins. The first, coarse run had moments, which died in the relaxation."]}, "run_times": {"relaxation_and_ground_state": ["The learned potential PET-MAD, first guess at the structure, which DFT may not use (12 atoms): 12 s on 4 vCPUs (AMD EPYC).", "r²SCAN single point, 2 runs (12 atoms): 19 s (36 k-points, spin-polarised) and 19 s (120 k-points, light settings) on 4 vCPUs (AMD EPYC).", "r²SCAN single point, 8 runs (12 atoms, 120 k-points, spin-polarised, light settings): 12 to 28 s each on 16 vCPUs (AMD EPYC), summing to 2.4 min.", "r²SCAN relaxation, 2 runs (12 atoms): 26 s (300 k-points, 4 steps) and 65 s (144 k-points, spin-polarised, 6 steps) on 16 vCPUs (AMD EPYC).", "r²SCAN single point with band energies (12 atoms, 144 k-points, bands at 220 k-points): 17 s on 16 vCPUs (AMD EPYC).", "Together these used 70 vCPU-minutes."]}}